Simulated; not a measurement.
{"formula": "Ta7Fe6B8", "space_group": "P6/m", "property": "a calculation that gave no result", "of": {"calculation": "magnetocrystalline anisotropy", "settings": {"functional": "r2SCAN", "self-consistent": false}}, "method": {"name": "magnetocrystalline anisotropy, for the crystal as relaxed in r²SCAN", "program": "dft"}, "notes": ["The remaining notes are on the crystal's structure and ground state.", "r²SCAN puts the magnetic metals Cr, Fe and Co too low in energy beside many of their compounds, so one that has been made can seem unstable, most of all where that element is among its competing phases.", "r²SCAN can give a metal moments that are too large, or that the real one lacks, and can choose the wrong order."], "caution": "The crystal's structure or ground state is in some doubt; see the notes after the results.", "structure": {"cell": {"a": 9.048, "c": 3.18}, "sites": [["Ta", "1a", 0, 0, 0], ["Ta", "6j", 0.0842, 0.3772, 0], ["Fe", "6k", 0.161, 0.6453, 0.5], ["B", "2c", "1/3", "2/3", 0], ["B", "6k", 0.0716, 0.8422, 0.5]], "relaxed_in": "r²SCAN", "starting_structure": "a guess, made by putting other elements into another crystal's structure, and relaxing or resizing it with learned potentials"}, "ground_state": {"method": "r²SCAN", "program": "dft", "energy_above_hull_meV_per_atom": 44, "magnetic_order": "antiferromagnetic"}, "notes_on_the_results": {"notes": ["The anisotropy is not settled, since the spins' response to spin–orbit coupling comes out unstable. An unstable response may be the method's fault, or the calculated collinear order may be no minimum.", "The remaining notes are on the crystal's structure and ground state.", "A non-collinear magnetic order, of which none was calculated, is likely to be lower.", "In its magnetic order, a distortion shifts atoms by up to 0.01 Å, which is averaged out in the structure that is given."]}, "run_times": {"this_calculation": ["r²SCAN single point with force-theorem magnetic anisotropy, stopped by an error, 3 runs (21 atoms, 160 k-points, spin-polarised): 3.1 to 5.8 min each on 16 vCPUs (AMD EPYC), summing to 13 min."]}}